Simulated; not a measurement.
{"formula": "Ti8VSb2", "space_group": "Immm", "property": "altermagnetism and spin splitting", "method": {"name": "r²SCAN", "program": "dft", "known_error": "Its classing of a given order agreed with a second analysis for all 137 antiferromagnets in our tests, so it is as sure as the calculated order and structure."}, "notes": ["The values leave out spin–orbit coupling.", "The remaining notes are on the crystal's structure and ground state.", "r²SCAN can give a metal moments that are too large, or that the real one lacks, and can choose the wrong order."], "structure": {"cell": {"a": 4.709, "b": 6.238, "c": 13.158}, "sites": [["Ti", "4g", 0, 0.2564, 0], ["Ti", "4i", 0, 0, 0.1679], ["Ti", "8l", 0, 0.2316, 0.3678], ["V", "2b", 0, 0.5, 0.5], ["Sb", "4j", 0.5, 0, 0.3123]], "relaxed_in": "r²SCAN", "starting_structure": "a calculated one from the Alexandria database"}, "values": {"is_altermagnet": false, "largest_spin_moment_within_a_sphere_μB": 0.64}, "ground_state": {"method": "r²SCAN", "program": "dft", "energy_above_hull_meV_per_atom": 79, "magnetic_order": "antiferromagnetic"}, "notes_on_the_results": {"notes": ["In the calculated order, spins are opposed in all of the Ti2–V pairs at 3.23 Å and in none of the Ti2–Ti2 pairs at 4.42 Å. An element's sites are numbered as they come in the structure. The real crystal's pattern can be another.", "It isn't an altermagnet, since a translation takes one spin's atoms to the other's, which makes the two spins' bands the same at every k-point. None of the orders that were searched is one."]}}